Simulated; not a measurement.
{"formula": "Pb2GdSbO6", "space_group": "C2/m", "property": "relaxed structure and formation energy", "method": {"name": "r²SCAN", "program": "dft", "known_error": "On oxides and halides in our tests, it missed measured formation enthalpies by 0.07 eV per atom and volumes by 1% on average. Its competing phases and elements may have used any of our builds. Put on one zero, their energies agreed within 0.13 meV per atom in nine of ten, but about one magnetic run in fifty ended in another state."}, "notes": ["A learned potential took the relaxation's first steps, and DFT finished it. No distortion of lower symmetry was looked for, except any that an order of spins or orbitals brings, so the crystal may be unstable against one.", "The values with spin–orbit coupling rest on a further run, with no atom moved and the spins started along c. All the others leave it out. In our tests on four compounds of Pb, formation energies lay 0.12 eV per atom below measured enthalpies on average without the coupling, and 0.03 below with it.", "The hull is built from a list of measured and predicted phases of these elements, in the same method. Most of those were relaxed by a learned potential and then loosely by DFT, which in a few left the potential's cell as it was.", "Without spin–orbit coupling, which lowers free atoms of Tl, Pb, Bi and Po, the cohesive energy is too high.", "A label such as O1 counts that element's sites, in the structure's order.", "The gap in r²SCAN is typically 20 to 30% too narrow, by our tests.", "With spin–orbit coupling a gap in r²SCAN is usually too narrow, so it needn't be nearer the real one than the gap without.", "r²SCAN can choose the wrong magnetic order, or give one to a crystal that really has none."], "caution": "Some of these results are doubtful; see the notes after them.", "values": {"formation_energy_eV_per_atom": -2.015, "energy_above_hull_meV_per_atom": 40, "cohesive_energy_eV_per_atom": 4.94, "band_gap_eV": 2.63, "gap_is_direct": false, "least_direct_gap_eV": 2.79, "density_g_per_cm3": 8.95, "volume_Å3_per_atom": 14.64, "magnetic_order": "ferromagnetic", "kind_of_order_is_decided_in_this_method": false, "net_moment_μB_per_formula_unit": 7.0, "formation_energy_with_spin_orbit_eV_per_atom": -1.946, "band_gap_with_spin_orbit_eV": 2.34, "dimensions_of_bonding": 3, "is_polar": false, "nearest_neighbours_Å": {"Sb–O": 1.98, "Gd–O": 2.26, "Pb–O": 2.55}, "neighbours": {"Pb": "7 O at 2.55 to 3.01 Å [3 more O at 3.24 to 3.30 Å]", "Gd": "6 O (2 at 2.26 and 4 at 2.29 Å) [GdO₆ octahedron, angles 84 to 96°]", "Sb": "6 O (2 at 1.98 and 4 at 2.00 Å) [SbO₆ octahedron]", "O1": "1 Sb at 1.98 Å, 1 Gd at 2.26 Å and 3 Pb (1 at 2.73 and 2 at 3.01 Å)", "O2": "1 Sb at 2.00 Å, 1 Gd at 2.29 Å and 2 Pb at 2.55 and 2.61 Å"}, "shortest_distances_of_other_pairs_Å": {"Pb–Sb": 3.48, "Pb–Gd": 3.55, "Pb–Pb": 3.98}, "lowest_mixture_of_other_formulas": [{"formula": "Pb4GdSb3O13", "space_group": "R3m", "share_of_atoms": 0.525, "formation_energy_eV_per_atom": -1.784, "structure_is_by_analogy": true}, {"formula": "Gd3SbO7", "space_group": "Cmcm", "share_of_atoms": 0.275, "formation_energy_eV_per_atom": -3.157, "structure_is_from": "the Materials Project"}, {"formula": "PbO", "space_group": "P4/nmm", "share_of_atoms": 0.2, "formation_energy_eV_per_atom": -1.248, "structure_is_from": "the Materials Project"}], "energy_above_that_mixture_meV_per_atom": 40}, "structure": {"cell": {"a": 10.056, "b": 5.879, "c": 6.018, "beta": 124.6}, "sites": [["Pb", "4i", 0.244, 0, 0.7166], ["Gd", "2a", 0, 0, 0], ["Sb", "2d", 0, 0.5, 0.5], ["O", "4i", 0.2699, 0, 0.194], ["O", "8j", 0.052, 0.2613, 0.3229]], "relaxed_in": "r²SCAN", "before_relaxation": {"source": "a calculated one, made by putting other elements into a structure from the Materials Project or the Crystallography Open Database and relaxing it with the learned potential PET-OMat", "space_group": "C2/m", "cell": {"a": 10.186, "b": 5.953, "c": 6.034, "beta": 124.69}, "sites": [["Pb", "4i", 0.2457, 0, 0.7208], ["Gd", "2a", 0, 0, 0], ["Sb", "2d", 0, 0.5, 0.5], ["O", "4i", 0.2686, 0, 0.1886], ["O", "8j", 0.0516, 0.2618, 0.3206]]}}, "notes_on_the_results": {"notes": ["Another state ties with parallel spins, which are shown by convention.", "The lowest orders that were compared lie within 1 meV per magnetic atom of each other, so in this method the crystal would order only below about 10 K, if at all, unless other pairs of spins couple more strongly.", "Through its 7 O, Pb shares edges with 4 Pb, 3 Gd and 3 Sb, and corners with 2 Pb, 1 Gd and 1 Sb. Through its 6 O, Gd shares edges with 6 Pb, and corners with 2 Pb and 6 Sb. Through its 6 O, Sb shares edges with 6 Pb, and corners with 2 Pb and 6 Gd.", "The formation energy is relative to fcc Pb, ferromagnetic hcp Gd, rhombohedral Sb and O₂ molecules.", "Another structure of this formula, one built by analogy with a form of Pb₂TmSbO₆, in space group C2/c, lies 12 meV per atom below the crystal. That structure has a formation energy of −2.027 eV per atom and 14.8 Å³ per atom, and is listed with 20 atoms in its primitive cell. On its own mesh of k-points, that structure's gap is 3.4 eV in r²SCAN (a full calculation may find another magnetic order, and a gap that differs by about 1 eV).", "The relaxed crystal is itself among the listed phases, one built by analogy with a form of Pb₂TmSbO₆.", "The magnetic order is undecided, since the lowest states are too close to rank with confidence.", "The band gap runs from the top of the valence bands at the zone-boundary point k = (0.5, 0.5, −0.5) in the minority spin to the bottom of the conduction bands at the zone-boundary point k = (1, 0, 0) in the other. The least direct gap within one spin lies at the zone-boundary point k = (1, 0, 0). Here k is in the reciprocal axes of the conventional cell."]}, "run_times": {"relaxation_and_ground_state": ["The learned potential PET-OMat, first guess at the structure, which DFT may not use (10 atoms): 9 s on 4 vCPUs (AMD EPYC).", "r²SCAN single point, 9 runs (spin-polarised): from 9 s (10 atoms, 48 k-points, light settings) to 23 s (20 atoms, 24 k-points, light settings) on 4 vCPUs (Intel Xeon), summing to 2.3 min.", "r²SCAN single point, 2 runs (spin-polarised): 23 s (10 atoms, 288 k-points) and 30 s (20 atoms, 144 k-points) on 16 vCPUs (Intel Xeon).", "r²SCAN relaxation (10 atoms, 4×4×4 k-mesh, spin-polarised, 6 steps): 14 s on 16 vCPUs (Intel Xeon).", "r²SCAN single point with band energies, 2 runs (10 atoms, 288 k-points, spin-polarised): 13 s (bands at 46 k-points) and 19 s (bands at 135 k-points) on 16 vCPUs (Intel Xeon).", "r²SCAN single point with band energies (10 atoms, 48 k-points, bands at 14 k-points, spin-polarised): 20 s on 4 vCPUs (Intel Xeon).", "r²SCAN+SOC single point with band energies, 2 runs (10 atoms, 48 k-points): 17 s (bands at 14 k-points) and 28 s (with a search for the band edges over many further k-points) on 16 vCPUs (Intel Xeon).", "Together these used 50 vCPU-minutes."]}}